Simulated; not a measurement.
{"formula": "WSe2", "space_group": "P6_3/mmc", "property": "point defect", "of": {"defect": "interstitial Al"}, "method": {"name": "r²SCAN+rVV10 supercell at one k-point, searched from several starting structures in PBEsol, corrected for its size, and set against HSE06's band edges, with the energies of the states that are stable or nearly so from a larger supercell of 114 atoms", "program": "VASP 6.6.1, with our DFT code for the band edges and the permittivity, and pydefect 0.10.1 for the correction", "known_error": "This sort of defect wasn't checked systematically, but donors' levels deeper than 0.1 eV were 0.4 eV from measured ones on average, and anion vacancies' 0.6 eV; formation energies were 0.5 eV off for Schottky and Frenkel pairs, nearly all in halides, and a like calculation of neutral oxygen vacancies was 0.8 eV off; those tests had no larger supercell."}, "notes": ["Charges from +3 to +1 were calculated, in a supercell of 54 atoms whose images lie 9.9 Å apart. There, at one mean-value k-point, away from Γ, VASP relaxed ten defect structures with PBEsol, and then, with r²SCAN+rVV10, the best at each charge that the defect held. A relaxation stops, often at its first step in the second functional, once it is predicted to gain under 4 meV more in the first or 8 meV in the second, and that gain is counted. One that runs out of steps may have up to 50 meV left. The size correction (after Kumagai and Oba) uses a static permittivity of 6.4 to 14.6 by axis.", "Each charge's spin was chosen at a k-point that splits degenerate levels, and in PBEsol unless another came close there, so a higher one may be the true one. Only its likeliest places were calculated, so a lower one may have been missed. Only the nearest neighbours are listed, so longer bonds may be left out.", "The remaining notes are on the crystal's structure and ground state.", "The gap in r²SCAN+rVV10 is typically 20 to 30% too narrow, by our tests."], "caution": "Some of these results are doubtful; see the notes after them.", "structure": {"cell": {"a": 3.3, "c": 13.149}, "sites": [["W", "2c", "1/3", "2/3", 0.25], ["Se", "4f", "1/3", "2/3", 0.6233]], "relaxed_in": "r²SCAN+rVV10", "starting_structure": "a measured one from the Crystallography Open Database"}, "values": {"host_band_gap_eV": 1.5, "stable_charges": [2, 1, 0], "further_charges_may_be_stable": true, "transition_levels": [{"charges": "+2/+1", "above_valence_band_eV": 0.35, "below_conduction_band_eV": 1.15}, {"charges": "+1/0", "above_valence_band_eV": 1.45, "below_conduction_band_eV": 0.06, "kind": "shallow donor"}], "formation_energy_with_fermi_level_at_valence_band_top_eV": {"+2": 2.4, "+1": 2.75, "0": 4.2}, "formation_energy_with_fermi_level_in_mid_gap_eV": 3.5, "growth_for_these_energies": {"favours_the_defect": "most", "chemical_potentials_from_elements_at_0_K_eV": {"Al": -1.09}, "in_equilibrium_with": ["elemental W", "solid Al₂Se₃ from the Materials Project"]}, "unpaired_electrons": {"+2": 1, "+1": 0}, "capture_of_a_carrier": {"charge_before": 2, "captures": "electron", "zero_phonon_line_eV": 1.15, "relaxation_energy_eV": 0.02, "mean_phonon_energy_meV": null, "huang_rhys_factor": null, "classical_barrier_to_nonradiative_capture_eV": null, "emission_peak_if_radiative_eV": 1.12, "emission_width_at_300_K_eV": 0.08}}, "ground_state": {"method": "r²SCAN+rVV10", "program": "our DFT code", "energy_above_hull_meV_per_atom": 0, "magnetic_order": "none"}, "notes_on_the_results": {"notes": ["Aligned by the mean electrostatic potential, HSE06's valence-band top lies 0.18 eV below r²SCAN+rVV10's, and its conduction-band bottom 0.20 eV above r²SCAN+rVV10's, whose gap is 1.12 eV with the supercell's settings. These values leave out spin–orbit coupling, which narrows the ground state's gap by 0.08 eV. Unless it is said below, a deep level stays put while those edges move, so its depth changes by that edge's shift.", "With r²SCAN+rVV10, VASP also relaxed the states that are stable or nearly so in a larger supercell, of 114 atoms whose images lie 14.4 Å apart, and corrected them likewise. That changed their energies by +0.46 eV at +3, +0.16 eV at +2 and −0.02 eV at +1. The results include those changes, while the structures, the relaxation that follows a capture and any other state's energy are the first cell's. Counting from the valence-band top, the first cell alone gave (+3/+2) at 0.32 eV; (+2/+1) at 0.53 eV; (+1/0) shallow, about 0.056 eV from the conduction-band bottom by a hydrogen-like model. Not all of that is settled. A still larger cell might move (+3/+2) and (+2/+1) by up to as much again, either way.", "The level (+1/0) is shallow: no supercell had that charge, and a hydrogen-like model with a calculated band mass of 0.5 free-electron masses binds it by roughly 0.056 eV. It isn't clear whether one of its orbitals shifts with a band edge from r²SCAN to HSE06, which leaves its level (+3/+2) unsettled.", "At a charge of +3, it has 6 Se at 2.53 Å. At a charge of +2, with one unpaired electron and 77% of the atoms' spin on one Al and six W, it has 6 Se at 2.55 Å. At a charge of +1, it has 6 Se at 2.59 Å.", "From its element at 0 K, whatever else that would form, it costs 1.09 eV less.", "At a charge of +2 the defect can capture an electron from the conduction-band bottom, which frees 1.15 eV. The atoms then move, by 2.3 amu^½ Å in mass-weighted distance, and give 0.02 eV to phonons, so the emission peaks at 1.12 eV. They relax too little within the cell for the phonons' energy to be told from noise, but by a classical estimate the band is 0.08 eV wide at half its height at 300 K. As it came, that energy is 20 meV, for a Huang–Rhys factor of 1.1, which is only for information. The two states' parabolas cross 14.4 eV up, which is the classical barrier to capture without light. Any error in HSE06's gap passes into these energies. With so little relaxation the barrier can't be told from noise either. In our tests in GaN, this method's emission peaks were 0.15 to 0.9 eV too low.", "No run was made at a charge of 0, so a deeper state there isn't ruled out. No run was made at a negative charge, since the search stops where PBEsol shows no level of the defect's own for more electrons, so such a state isn't ruled out.", "The energy at a charge of +3 turns on whether one of its orbitals shifts with a band edge from r²SCAN to HSE06, so neither that nor its levels are settled. Whether a charge more positive than +2 is stable isn't known, since that turns on an energy that this method can't give.", "These numbers aren't settled, and are only for information. With the Fermi level at the valence-band top, the formation energy came out at 2.38 eV at a charge of +3. Counted from the valence-band top, the runs put the level (+3/+2) at 0.01 eV.", "The functionals r²SCAN+rVV10, HSE06 and DD-RSH-CAM agree that this defect can turn positive (a donor level), but not on its charges: in r²SCAN+rVV10 it is stable at a charge of +2, +1 and 0; in HSE06 and DD-RSH-CAM at +3, +2, +1 and 0. A level counts here however deep it is, and needn't dope the crystal. In r²SCAN+rVV10 a state at a disputed charge isn't counted, so that difference may not be real. Further charges may be stable in each. Of the levels that can be compared, (+2/+1) differs most: r²SCAN+rVV10, HSE06 and DD-RSH-CAM put it 23%, 23% and 22% of the way up their gaps, and differ by 1% of the gap. These results aren't independent: each hybrid starts from r²SCAN+rVV10's structures and spins and tries no other charge, and r²SCAN+rVV10 takes HSE06's band edges.", "Across a series of dopants between the atoms in this crystal, r²SCAN+rVV10, HSE06 and DD-RSH-CAM mostly agree on the trend of the levels that all three give as values. Among 8 dopants, 18 pairs of those levels have the same charges and lie at least 5% of the gap apart in some functional, and all three put 17 of these pairs in the same order. That leaves out any level that one of them doesn't settle, on which they may agree less. On whether a dopant can turn positive, negative, both or neither anywhere in the gap, they agree for 10 of the 11 whose stable charges all three give."]}, "run_times": {"this_property": ["Our DFT code, r²SCAN single point, 2 runs (6 atoms): 4 s (363 k-points) and 6 s (98 k-points) on 4 vCPUs.", "Our DFT code, r²SCAN single point with band energies, 3 runs (6 atoms): from 4 s (98 k-points, bands at 27 k-points) to 15 s (243 k-points, bands at 4 k-points) on 4 vCPUs, summing to 28 s.", "Our DFT code, HSE06 single point with band energies (6 atoms, 128 k-points, bands at 3 k-points): 21 s on 16 vCPUs (AMD EPYC).", "Our DFT code, r²SCAN DFPT Γ-point phonons, permittivity and Born charges with their ground state (6 atoms, 128 k-points, further k-points of its own for the field's response): 44 s on 4 vCPUs (AMD EPYC 9R45).", "pydefect, finite-size charge corrections, 18 runs: 2 to 3 s each on 4 vCPUs (AMD EPYC), summing to 46 s.", "Its runs, timed or not, include those on the perfect crystal, and any on an element, but not those behind its hull of competing phases."]}}